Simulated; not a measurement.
{"formula": "C7H11N3O5", "space_group": "P2_1", "property": "electric field gradients and quadrupole couplings", "method": {"name": "r²SCAN+rVV10", "program": "dft", "known_error": "In our tests on 74 crystals, 83 quadrupole couplings of various elements lay typically 10% from the measured ones, and within 25% four times in five, though small ones can be far off."}, "notes": ["The gradients are for atoms at rest. Vzz is the tensor's principal value of largest size. A coupling is the size of eQVzz/h, for the isotope's tabulated quadrupole moment Q (Stone, IAEA, INDC(NDS)-0833, 2021). A site's number counts its element's sites in the structure's order.", "Our tests had no ²H, and no ¹⁴N in a molecule. Where water or a CH₃, NH₃ or NH₄ group turns, a measured coupling is an average, and can be far smaller.", "The remaining notes are on the crystal's structure and ground state.", "In a crystal of molecules, the gap in r²SCAN+rVV10 was typically 35 to 45% narrower than by G₀W₀ in our tests."], "caution": "Some of these results are doubtful; see the notes after them.", "values": {"sites": {"C1": {"Vzz_1e21_V_per_m2": 0.75, "asymmetry": 0.89}, "C2": {"Vzz_1e21_V_per_m2": -3.45, "asymmetry": 0.87}, "C3": {"Vzz_1e21_V_per_m2": 3.54, "asymmetry": 0.24}, "C4": {"Vzz_1e21_V_per_m2": 4.13, "asymmetry": 0.21}, "C5": {"Vzz_1e21_V_per_m2": 3.85, "asymmetry": 0.08}, "C6": {"Vzz_1e21_V_per_m2": 2.22, "asymmetry": 0.53}, "C7": {"Vzz_1e21_V_per_m2": 2.17, "asymmetry": 0.85}, "H1": {"Vzz_1e21_V_per_m2": 2.71, "asymmetry": 0.04, "isotope": "2H", "quadrupole_coupling_size_MHz": 0.187, "highest_NQR_line_MHz": 0.142}, "H2": {"Vzz_1e21_V_per_m2": 2.74, "asymmetry": 0.03, "isotope": "2H", "quadrupole_coupling_size_MHz": 0.189, "highest_NQR_line_MHz": 0.143}, "H3": {"Vzz_1e21_V_per_m2": 2.53, "asymmetry": 0.05, "isotope": "2H", "quadrupole_coupling_size_MHz": 0.175, "highest_NQR_line_MHz": 0.133}, "H4": {"Vzz_1e21_V_per_m2": 2.57, "asymmetry": 0.08, "isotope": "2H", "quadrupole_coupling_size_MHz": 0.177, "highest_NQR_line_MHz": 0.137}, "H5": {"Vzz_1e21_V_per_m2": 2.58, "asymmetry": 0.06, "isotope": "2H", "quadrupole_coupling_size_MHz": 0.178, "highest_NQR_line_MHz": 0.136}, "H6": {"Vzz_1e21_V_per_m2": 2.64, "asymmetry": 0.08, "isotope": "2H", "quadrupole_coupling_size_MHz": 0.183, "highest_NQR_line_MHz": 0.141}, "H7": {"Vzz_1e21_V_per_m2": 2.36, "asymmetry": 0.24, "isotope": "2H", "quadrupole_coupling_size_MHz": 0.163, "highest_NQR_line_MHz": 0.132}, "H8": {"Vzz_1e21_V_per_m2": 3.25, "asymmetry": 0.2, "isotope": "2H", "quadrupole_coupling_size_MHz": 0.225, "highest_NQR_line_MHz": 0.18}, "H9": {"Vzz_1e21_V_per_m2": 2.67, "asymmetry": 0.06, "isotope": "2H", "quadrupole_coupling_size_MHz": 0.185, "highest_NQR_line_MHz": 0.141}, "H10": {"Vzz_1e21_V_per_m2": 3.79, "asymmetry": 0.13, "isotope": "2H", "quadrupole_coupling_size_MHz": 0.262, "highest_NQR_line_MHz": 0.205}, "H11": {"Vzz_1e21_V_per_m2": 2.86, "asymmetry": 0.16, "isotope": "2H", "quadrupole_coupling_size_MHz": 0.197, "highest_NQR_line_MHz": 0.156}, "O1": {"Vzz_1e21_V_per_m2": -19.0, "asymmetry": 0.85, "isotope": "17O", "quadrupole_coupling_size_MHz": 11.7, "highest_NQR_line_MHz": 3.18}, "O2": {"Vzz_1e21_V_per_m2": -16.4, "asymmetry": 0.9, "isotope": "17O", "quadrupole_coupling_size_MHz": 10.2, "highest_NQR_line_MHz": 2.74}, "O3": {"Vzz_1e21_V_per_m2": -17.0, "asymmetry": 0.85, "isotope": "17O", "quadrupole_coupling_size_MHz": 10.5, "highest_NQR_line_MHz": 2.86}, "O4": {"Vzz_1e21_V_per_m2": -12.4, "asymmetry": 0.82, "isotope": "17O", "quadrupole_coupling_size_MHz": 7.65, "highest_NQR_line_MHz": 2.09}, "O5": {"Vzz_1e21_V_per_m2": -12.4, "asymmetry": 0.64, "isotope": "17O", "quadrupole_coupling_size_MHz": 7.67, "highest_NQR_line_MHz": 2.15}, "N1": {"Vzz_1e21_V_per_m2": -11.5, "asymmetry": 0.51, "Vzz_axis": "at 74° to its shortest bond (to C)", "isotope": "14N", "quadrupole_coupling_size_MHz": 5.68, "highest_NQR_line_MHz": 4.99}, "N2": {"Vzz_1e21_V_per_m2": -10.1, "asymmetry": 0.92, "Vzz_axis": "at 70° to the line to its nearest atom, an H", "isotope": "14N", "quadrupole_coupling_size_MHz": 5.0, "highest_NQR_line_MHz": 4.9}, "N3": {"Vzz_1e21_V_per_m2": -6.3, "asymmetry": 0.34, "Vzz_axis": "at 88° to the line to its nearest atom, an H", "isotope": "14N", "quadrupole_coupling_size_MHz": 3.11, "highest_NQR_line_MHz": 2.6}}}, "structure": {"cell": {"a": 8.346, "b": 5.126, "c": 10.142, "beta": 96.47}, "sites": [["C", "2a", 0.0007, 0, 0.1679], ["C", "2a", 0.0806, 0.87, 0.2922], ["C", "2a", 0.1563, 0.6219, 0.8003], ["C", "2a", 0.1699, 0.2766, 0.6317], ["C", "2a", 0.2647, 0.4151, 0.7478], ["C", "2a", 0.3337, 0.66, 0.3774], ["C", "2a", 0.3595, 0.4051, 0.1982], ["H", "2a", 0.024, 0.3537, 0.9103], ["H", "2a", 0.0793, 0.1499, 0.134], ["H", "2a", 0.1081, 1.0134, 0.3722], ["H", "2a", 0.1291, 0.7674, 0.7218], ["H", "2a", 0.1461, 0.4158, 0.5496], ["H", "2a", 0.2377, 0.1116, 0.5986], ["H", "2a", 0.2287, 0.6601, 0.0707], ["H", "2a", 0.2716, 0.9191, 0.8907], ["H", "2a", 0.3689, 0.5104, 0.712], ["H", "2a", 0.3649, 0.3126, 0.9282], ["H", "2a", 0.4985, 0.3479, 0.3893], ["O", "2a", 0.0203, 0.1712, 0.6641], ["O", "2a", 0.2324, 0.747, 0.9153], ["O", "2a", 0.3197, 0.2277, 0.8464], ["O", "2a", 0.3471, 0.7499, 0.4904], ["O", "2a", 0.4105, 0.2443, 0.1246], ["N", "2a", 0.2326, 0.754, 0.2716], ["N", "2a", 0.2367, 0.5787, 0.1653], ["N", "2a", 0.411, 0.4492, 0.3313]], "relaxed_in": "r²SCAN+rVV10", "starting_structure": "a measured one from the Crystallography Open Database"}, "ground_state": {"method": "r²SCAN+rVV10", "program": "dft", "energy_above_hull_meV_per_atom": 220, "magnetic_order": "none"}, "notes_on_the_results": {"notes": ["By Löwdin's projections, N1's p orbital along the axis of Vzz holds 1.62 electrons, and the two across it 1.11 each on average; N2's p orbital along the axis of Vzz holds 1.64 electrons, and the two across it 1.16 each on average; N3's p orbital along the axis of Vzz holds 1.57 electrons, and the two across it 1.25 each on average. These counts move charge from anions to cations, so they compare only between sites with like neighbours, and to about 0.03 electron. In our tests such counts followed large changes of a gradient, but not always those of about 10%.", "Where the asymmetry is near 1, Vzz's sign and axis say little.", "The remaining notes are on the crystal's structure and ground state.", "Its volume ends 5% smaller than in the measured structure from which it began. The calculation leaves out thermal and zero-point expansion."]}, "run_times": {"this_property": ["r²SCAN+rVV10 single point with electric field gradients (52 atoms, 96 k-points): 34 s on 16 vCPUs (Intel Xeon).", "r²SCAN+rVV10 single point (52 atoms, 96 k-points): 50 s on 16 vCPUs (Intel Xeon).", "Together these used 22 vCPU-minutes."]}}